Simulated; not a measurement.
{"formula": "Cs3AcNb2O8", "space_group": "P-3m1", "property": "refractive index and optical absorption", "method": {"name": "r²SCAN by independent particles, moved to HSE06's gap, without excitons, local fields, phonons or spin–orbit coupling", "program": "dft", "known_error": "In our tests on 54 crystals with direct gaps over 1.2 eV, it missed the refractive index measured below the gap by 3% on average, while Abbe numbers were about a quarter too high, and absorption near the edge was often only half the measured."}, "notes": ["The onsets share the error of HSE06's gap. In our tests on 35 oxides of early transition metals to which it gave over 4 eV, HSE06's gap was always wider than the measured one, mostly an edge of absorption, by 1.0 eV on average.", "The remaining notes are on the crystal's structure and ground state.", "In a wide-gap oxide of Ti, V, Nb, Ta, Mo or W, the gap in r²SCAN is typically 0 to 15% below the measured edge of absorption, by our tests."], "structure": {"cell": {"a": 6.539, "c": 8.428}, "sites": [["Cs", "1a", 0, 0, 0], ["Cs", "2d", "1/3", "2/3", 0.2991], ["Ac", "1b", 0, 0, 0.5], ["Nb", "2d", "1/3", "2/3", 0.7524], ["O", "2d", "1/3", "2/3", 0.9651], ["O", "6i", 0.1776, 0.8224, 0.6767]], "relaxed_in": "r²SCAN", "starting_structure": "a calculated one from the Alexandria database"}, "values": {"refractive_index_at_long_wavelengths": 1.79, "electronic_permittivity": 3.19, "refractive_index_at_589_nm": 1.82, "refractive_index_at_589_nm_by_polarisation": {"across c": 1.8, "along c": 1.84}, "birefringence_at_long_wavelengths": 0.041, "birefringence_at_589_nm": 0.044, "abbe_number": 41, "onset_of_direct_absorption_at_1_per_μm_eV": 6.06, "onset_above_band_gap_eV": 0.07, "onset_of_direct_absorption_at_10_per_μm_eV": 6.42, "direct_absorption_at_589_nm_per_μm": 0, "efficiency_of_an_ideal_solar_cell_0.5_μm_thick_by_direct_absorption_percent": 0.0}, "ground_state": {"method": "r²SCAN", "program": "dft", "energy_above_hull_meV_per_atom": 10, "magnetic_order": "none"}, "notes_on_the_results": {"notes": ["Every transition is moved up by 0.93 eV, which makes the least direct gap 6.04 eV, as in HSE06. The band gap in HSE06 is 5.98 eV, and without phonons nothing is absorbed between the two.", "The transition across r²SCAN's least direct gap, at Γ, is weak: its Kane energy 2|p|²/m is 0.83 eV, as a mean over polarisations (0.40 across c and 1.7 along c). Several states lie at each end, and the Kane energy is summed over those at one end. The first transition at that point whose mean Kane energy is 1 eV or more lies 0.22 eV higher.", "The polarisations' onsets lie close together: their spread, from where one reaches 1 per μm to where all do, is 0.05 eV.", "Up to 13 eV, the mean ε₂, smoothed by 0.1 eV, has peaks of 4.0 at 7.0 eV, 4.2 at 7.6 eV, 4.6 at 8.6 eV and 4.8 at 9.5 eV."]}, "run_times": {"this_property": ["HSE06 single point with band energies (14 atoms, 18 k-points, bands at 2 k-points): 29 s on 16 vCPUs (Intel Xeon).", "r²SCAN single point with independent-particle optics, 2 runs (14 atoms, 72 k-points): 41 s (1 k-point for the optics, 56 empty bands) and 12 min (81 empty bands, k·p interpolation between the k-points) on 4 vCPUs.", "Together these used 56 vCPU-minutes."]}}